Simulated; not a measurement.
{"formula": "Ba3Au3P2", "space_group": "Cmcm", "property": "orbital make-up of the electronic states", "method": {"name": "r²SCAN+rVV10, with Löwdin's projections of the states", "program": "our DFT code", "known_error": "In our tests on 61 crystals, our DFT code and VASP agreed within 0.05 eV on a centre and 1 point on a share nine times in ten, but another choice of orbitals often changes a share by 10 to 60% of itself, and typically moves a centre by 0.1 eV, or by 0.3 for an early metal's d and 0.7 for a metal's p."}, "notes": ["Our DFT code projects the states on free atoms' orbitals, made orthogonal by Löwdin's method, and our own script averages over energy, so counts and shares are approximate.", "A shell's centre is the mean energy of the middle 80% of its filled states, over all its element's atoms, and its marks are the means around their 10% and 90% points. Its count includes its share of the bonds, so a formally empty shell has one too.", "Energies are from the Fermi level, and states are counted down to −12 eV, or −17 for Ba 5p and P 3p. A shell may have gaps between its marks, so its centre is a mean and needn't be a level. Weight in a distant band can pull a mark far out, and the centre too.", "Densities of states are of both spins, and are converged to about 5%, except beside narrow peaks and in dips. Those at the Fermi level are averaged over about 0.1 eV, so beside a steep edge they take in its tail.", "The rest of the states lies in shells that aren't named, such as most elements' outer s, or in no orbital, as between the atoms. Most metals' empty p shells aren't projected on, so their neighbours' counts and shares take in part of that weight.", "The empty d shell of Ba is projected on for the shares, and not for the counts.", "The d shell of Ba is wide enough to take in part of the neighbours' states, so its weight at the Fermi level can be too high.", "These states are calculated without spin–orbit coupling, which would split Au 5d and Ba 5p."], "structure": {"cell": {"a": 4.368, "b": 12.009, "c": 17.313}, "sites": [["Ba", "4c", 0, 0.1099, 0.25], ["Ba", "8f", 0, 0.3646, 0.0891], ["Au", "4c", 0, 0.8329, 0.25], ["Au", "8f", 0, 0.0836, 0.0596], ["P", "8f", 0, 0.356, 0.6043]], "relaxed_in": "r²SCAN+rVV10", "starting_structure": "a calculated one from the Alexandria database"}, "values": {"filled_shells": {"Ba 5p": {"electrons_per_atom": 6.0, "centre_eV": -13.88, "lower_mark_eV": -14.2, "upper_mark_eV": -13.3}, "Au 5d": {"electrons_per_atom": 9.7, "centre_eV": -4.72, "lower_mark_eV": -5.9, "upper_mark_eV": -3.7}, "P 3p": {"electrons_per_atom": 4.5, "centre_eV": -2.64, "lower_mark_eV": -6.0, "upper_mark_eV": -0.9}}, "states_at_the_fermi_level_per_eV_per_atom": 0.31, "mean_states_per_eV_per_atom_in_ranges_from_the_fermi_level": {"−1.5 to 0 eV": 0.36, "−0.3 to 0 eV": 0.17, "0 to 0.3 eV": 0.43, "0 to 1.5 eV": 0.49}, "shares_at_the_fermi_level_percent": {"Ba 5d": 49, "P 3p": 18, "Au 5d": 4, "the rest": 29}, "states_at_the_fermi_level_per_eV_per_atom_of_its_element": {"Ba 5d": 0.41, "Au 5d": 0.035, "P 3p": 0.23}}, "ground_state": {"method": "r²SCAN+rVV10", "program": "our DFT code", "energy_above_hull_meV_per_atom": 68, "magnetic_order": "none"}, "notes_on_the_results": {"notes": ["Within 1.5 eV of the Fermi level the density of states, per eV and atom and averaged over about 0.1 eV, is highest (1.09) at the lower end of that range. Within 1.5 eV of the Fermi level it is lowest (0.15) at −0.20 eV."]}, "run_times": {"this_property": ["Our DFT code, r²SCAN+rVV10 single point with density of states, 2 runs (16 atoms, 243 k-points, 1,024-point k-mesh for the density of states): 82 s to 2.8 min each on 16 vCPUs (Intel Xeon).", "Of these, the runs added for the analysis of the shells (methods run: r²SCAN+rVV10) used 44 vCPU-minutes.", "Of these, the runs added for the analysis of the Fermi level (methods run: r²SCAN+rVV10) used 22 vCPU-minutes.", "A calculation may also rest on runs that weren't added for it."]}}